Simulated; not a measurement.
{"formula": "Ba4BiPO", "space_group": "I4mm", "property": "band gap under pressure", "method": {"name": "r²SCAN+rVV10, from cells of slightly less and more volume with the shape and atoms relaxed, at 0 K", "program": "dft", "known_error": "In our tests of r²SCAN on nine mostly stiff crystals without moments, the gap's dE/d ln V was on average 1.0 eV from the measured one and its dE/dP 7 meV per GPa, though a soft crystal's error per GPa can be many times that."}, "notes": ["The remaining notes are on the crystal's structure and ground state.", "The ground state's two gaps alone don't show whether spin–orbit coupling has inverted the bands.", "Without spin–orbit coupling, the gap in r²SCAN+rVV10 of a compound of Pb, Bi or Po can be far wider than the real one, as it is in PbTe and Bi₂Te₃.", "With spin–orbit coupling a gap in r²SCAN+rVV10 is usually too narrow, unless the bands are inverted, so it needn't be nearer the real one than the gap without."], "caution": "Some of these results are doubtful; see the notes after them.", "structure": {"cell": {"a": 5.148, "c": 18.263}, "sites": [["Ba", "2a", 0, 0, 0], ["Ba", "2a", 0, 0, 0.3603], ["Ba", "4b", 0, 0.5, 0.1601], ["Bi", "2a", 0, 0, 0.8055], ["P", "2a", 0, 0, 0.536], ["O", "2a", 0, 0, 0.1389]], "relaxed_in": "r²SCAN+rVV10", "starting_structure": "a calculated one from the Open Quantum Materials Database"}, "values": {"gap_slope_with_pressure_meV_per_GPa": -39.8, "gap_slope_with_log_volume_eV": 1.52, "least_direct_gap_slope_with_log_volume_eV": 1.52, "hydrostatic_bulk_modulus_GPa": 38.3}, "ground_state": {"method": "r²SCAN+rVV10", "program": "dft", "energy_above_hull_meV_per_atom": 2, "band_gap_eV": 0.84, "band_gap_with_spin_orbit_eV": 0.47, "magnetic_order": "none"}, "notes_on_the_results": {"notes": ["With 2% less and more volume (steps of 0.02 in ln V), and the shape and atoms relaxed, the pressure changes by +0.80 and −0.73 GPa, which is a bulk modulus of 38.3 GPa. Each 1% of volume changes a by 0.32% and c by 0.35%.", "The r²SCAN+rVV10 gap changes by −31 meV when squeezed and by +29 meV when stretched, so dE/d ln V is 1.52 eV and dE/dP is −39.8 meV per GPa.", "The gap stays direct, so the least direct gap has nearly the same slope.", "Spin–orbit coupling may invert the bands, and these values, which leave it out, could then be far off."]}, "run_times": {"this_property": ["r²SCAN+rVV10 relaxation in a fixed cell, 4 runs (7 atoms, 147 k-points): from 8 s (1 step) to 18 s (4 steps) on 16 vCPUs (AMD EPYC), summing to 51 s.", "r²SCAN+rVV10 relaxation in a fixed cell (7 atoms, 147 k-points, 2 steps): 19 s on 4 vCPUs (AMD EPYC).", "r²SCAN+rVV10 single point with band energies, 3 runs (7 atoms, 100 k-points, bands at 18 k-points): 12 to 14 s each on 4 vCPUs (AMD EPYC), summing to 40 s.", "Together these used 18 vCPU-minutes."]}}